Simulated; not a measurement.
{"series": "BH3* + Cl* → BH2* + HCl* on Ir(111)", "what_changes": "the layer that covers the face", "about": "These values are gathered from the members' own records, and the series may have further members that aren't given here. A pair of members is compared in the methods that have both. The methods disagree on it if two put it in opposite orders, each by more than any stated margin, and it's otherwise too close to tell if one is within that margin. Signs are counted likewise. A percentage is null where the mean size is within the margin. Agreement between methods doesn't show that they're right.", "quantities": [{"quantity": "the top above the reactants, in eV", "methods_and_checks": ["Plane-wave PAW DFT. rev-vdW-DF2 made the structures and vibrations, from starts that learned potentials proposed, and r²SCAN+rVV10, optB88-vdW and RPBE are single points on those structures. optB88-vdW is close kin to rev-vdW-DF2, so their agreement shows little. RPBE has no dispersion, so it binds large fragments too weakly, to the slab and to each other. A star marks what is adsorbed. Energies are electronic, with no zero-point energy unless they say so. PET-MAD ran with D3 dispersion. A covered cell keeps its whole layer, and no barrier to getting through that is counted. Against 15 barriers of small molecules on Ru, Rh, Ir and NiAl, derived from measurements (three are those of functionals that match molecular beams, one of them RPBE), the mean absolute error was 0.41 eV (46% of the mean size) in rev-vdW-DF2, 0.50 (55%) in r²SCAN+rVV10, 0.35 (39%) in optB88-vdW and 0.16 (18%) in RPBE. On average rev-vdW-DF2 put the 7 from the gas 0.56 eV (77%) too low, the 5 splittings on the surface 0.29 eV (31%) too low and the 3 recombinations 0.28 eV (22%) too high. In rev-vdW-DF2, 29 differences between them of over 0.2 eV (0.87 on average) were 58% off, and 86% had the right sign. So rev-vdW-DF2 missed our pass mark (0.2 eV and 25%, with differences under 50% off and 85% right in sign). RPBE met it. Trends between faces are barely tested. No measured case had a halogen, a precursor or a large ligand, or was on Mo or a silicide. That check is of clean faces. Among spectators only two values were checked, water's binding among O on Ru and CO's barrier to burning among O on Rh (with 0.44 of a layer, against the measured 0.5), and the mean absolute error was 0.18 eV (20% of the mean size) in rev-vdW-DF2, 0.33 (37%) in r²SCAN+rVV10, 0.18 (21%) in optB88-vdW and 0.27 (30%) in RPBE. These are too few for a pass."], "members": [{"member": "none", "note": "On the lowest proposed path DFT couldn't converge this step's saddle, so the barrier is only an estimate, which may be too high or too low.", "rev-vdW-DF2": 1.14, "r²SCAN+rVV10": 1.32, "optB88-vdW": 1.06, "RPBE": 0.92}, {"member": "Cl*, 8 in the cell, or 7.8 a nm²", "note": "Its own record lists doubts. ", "r²SCAN+rVV10": 1.02, "optB88-vdW": 0.94, "RPBE": 0.93}]}]}